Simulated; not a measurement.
{"formula": "Hf2FePtBi2", "space_group": "I-42d", "property": "electric field gradients and quadrupole couplings", "method": {"name": "r²SCAN", "program": "dft", "known_error": "In our tests on 74 crystals, 83 quadrupole couplings of various elements lay typically 10% from the measured ones, and within 25% four times in five, though small ones can be far off."}, "notes": ["The gradients are for atoms at rest. Vzz is the tensor's principal value of largest size. A coupling is the size of eQVzz/h, for the isotope's tabulated quadrupole moment Q (Stone, IAEA, INDC(NDS)-0833, 2021, and for Bi arXiv:2503.19488). The gradients are calculated with harder PAW data than usual, which can change the gradients at elements other than Bi by about a tenth.", "Spin–orbit coupling is left out, which can move the gradients at and beside Hf, Pt and Bi. In our tests it moved some heavy elements' by next to nothing, and Bi's in Bi₂Se₃ by over half.", "The remaining notes are on the crystal's structure and ground state.", "r²SCAN puts the magnetic metals Cr, Fe and Co too low in energy beside many of their compounds, so one that has been made can seem unstable, most of all where that element is among its competing phases.", "Without spin–orbit coupling, the gap in r²SCAN of a compound of Pb, Bi or Po can be far wider than the real one, as it is in PbTe and Bi₂Te₃."], "values": {"sites": {"Hf": {"Vzz_1e21_V_per_m2": 2.25, "asymmetry": 0.5, "isotope": "177Hf", "quadrupole_coupling_size_MHz": 183, "highest_NQR_line_MHz": 38.2}, "Fe": {"Vzz_1e21_V_per_m2": 0.42, "asymmetry": 0.0}, "Pt": {"Vzz_1e21_V_per_m2": null}, "Bi": {"Vzz_1e21_V_per_m2": -23.8, "asymmetry": 0.73, "Vzz_axis": "at 33° to its shortest bond (to Fe)", "isotope": "209Bi", "quadrupole_coupling_size_MHz": 243, "highest_NQR_line_MHz": 38.7}}}, "structure": {"cell": {"a": 6.345, "c": 12.552}, "sites": [["Hf", "8d", 0.2452, 0.25, 0.125], ["Fe", "4a", 0, 0, 0], ["Pt", "4b", 0, 0, 0.5], ["Bi", "8d", 0.773, 0.25, 0.125]], "relaxed_in": "r²SCAN", "starting_structure": "a calculated one from the Open Quantum Materials Database"}, "ground_state": {"method": "r²SCAN", "program": "dft", "energy_above_hull_meV_per_atom": 111, "magnetic_order": "none"}, "notes_on_the_results": {"notes": ["In 10²¹ V/m², Vzz comes out as −0.24 (asymmetry 0.00) at Pt. That isn't given as a value, since it's what is left of large parts that cancel, on which our codes have disagreed.", "By Löwdin's projections, Bi's p orbital along the axis of Vzz holds 1.24 electrons, and the two across it 1.20 each on average. These counts move charge from anions to cations, so they compare only between sites with like neighbours, and to about 0.03 electron. In our tests an imbalance of under 0.2 electron followed the gradient poorly."]}, "run_times": {"this_property": ["r²SCAN single point with electric field gradients (12 atoms, 147 k-points, 800 eV cutoff): 3.1 min on 4 vCPUs (Intel Xeon).", "r²SCAN single point (12 atoms, 147 k-points): 44 s on 4 vCPUs (Intel Xeon).", "Together these used 15 vCPU-minutes."]}}